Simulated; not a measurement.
{"formula": "Sc5TaIr6", "space_group": "Immm", "property": "Mössbauer parameters", "of": {"nucleus": "193Ir"}, "method": {"name": "r²SCAN", "program": "dft", "known_error": "These runs use's own PAW data, which differ from the ground state's."}, "notes": ["Spin–orbit coupling is left out, which can move the gradients at and beside Ta and Ir. In our tests it moved some heavy elements' by next to nothing, and Bi's in Bi₂Se₃ by over half.", "Where the asymmetry is near 1, the signs and Vzz's axis say little."], "structure": {"cell": {"a": 4.41, "b": 6.851, "c": 13.183}, "sites": [["Sc", "2a", 0, 0, 0], ["Sc", "4i", 0, 0, 0.3279], ["Sc", "4j", 0.5, 0, 0.1629], ["Ta", "2d", 0.5, 0, 0.5], ["Ir", "4h", 0, 0.2315, 0.5], ["Ir", "8l", 0, 0.2587, 0.1631]], "relaxed_in": "r²SCAN", "starting_structure": "a calculated one from the Alexandria database"}, "values": {"sites": {"Ir1": {"isomer_shift_mm_per_s": 1.17, "quadrupole_splitting_mm_per_s": 1.01, "Vzz_1e21_V_per_m2": 5.73, "asymmetry": 0.94, "Vzz_axis": "along b"}, "Ir2": {"isomer_shift_mm_per_s": 1.24, "quadrupole_splitting_mm_per_s": 1.42, "Vzz_1e21_V_per_m2": 9.14, "asymmetry": 0.25, "Vzz_axis": "along b"}}, "mean_isomer_shift_mm_per_s": 1.21}, "ground_state": {"method": "r²SCAN", "program": "dft", "energy_above_hull_meV_per_atom": 28, "magnetic_order": "none"}, "notes_on_the_results": {"notes": ["The parameters are for atoms at rest. Velocities are for the γ ray of 73 keV. The splitting has the sign of eQVzz, for the ground level's tabulated quadrupole moment Q of +751 mb (Stone, IAEA, INDC(NDS)-0833, 2021). A site's number counts its element's sites in the structure's order.", "By Löwdin's projections in the DFT code, Ir1's d orbitals hold 8.05 electrons, and dxy + dx²−y² − (dxz + dyz)/2 − dz² is −0.11, with z along the axis of Vzz; Ir2's d orbitals hold 8.09 electrons, and dxy + dx²−y² − (dxz + dyz)/2 − dz² is −0.11, with z along the axis of Vzz. These counts move charge from anions to cations, so they compare only between sites with like neighbours, and to about 0.03 electron. A positive imbalance makes Vzz more positive, but uneven p orbitals, which aren't counted, often outweigh it.", "The isomer shift is against Ir metal, from the density at the nucleus by a straight line that is fitted to the measured shifts of 7 sites. So few sites make the known error itself unsure, and five of them are complex ions, which we calculated in salts of our own choice."]}, "run_times": {"this_property": ["r²SCAN single point with electric field gradients (12 atoms, 960 k-points): 2.9 min on 4 vCPUs (Intel Xeon).", "r²SCAN single point with electric field gradients on a coarser k-mesh as a check (12 atoms, 480 k-points): 1.9 min on 4 vCPUs (Intel Xeon).", "r²SCAN single point (12 atoms, 480 k-points): 15 s on 16 vCPUs (AMD EPYC).", "Together these used 23 vCPU-minutes."]}}